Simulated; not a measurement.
{"step": "CH2N* → CH2* + N*", "face": "Ru(10-15)", "about": "Part of a network of reactions for the thermal atomic layer deposition of Ru on itself. The slab was cut from the crystal at rev-vdW-DF2's lattice (a = 2.711, c = 4.276 Å), and is 7.2 Å thick, with its lowest 50% of atoms held. It has narrow (0001) terraces, between steps of both close-packed sorts. In rev-vdW-DF2's tests of this slab with Cl, CO and an adatom, a finer k-mesh than the energies' moved an energy of adsorption by up to 0.01 eV (0.6%), a wider cell (where the site was the same) by 0.01 eV (0.6%), and more held layers by 0.13 eV (7.0%), where the percentages are of those energies' mean size.", "method": "Plane-wave PAW DFT in our DFT code. rev-vdW-DF2 made the structures and vibrations, from starts that learned potentials proposed, and r²SCAN+rVV10, optB88-vdW and RPBE are single points on those structures. optB88-vdW is close kin to rev-vdW-DF2, so their agreement shows little, and RPBE has no dispersion, so it binds large fragments too weakly. A star marks what is adsorbed. Each fragment is alone in its cell on a clean face, where a film that grows is crowded and rough. Energies are electronic, with no zero-point energy unless they say so. The slab is Ru80, with its lowest 40 atoms held, in a cell of 1.35 nm² by 22.5 Å, with a dipole correction. Its k-mesh is 2×2 shifted for structures and 3×3 for energies, which are extrapolated from a Gaussian smearing of 0.2 eV. Each energy had a search for lower electronic states. rev-vdW-DF2's also tested for a magnet, and the other methods have spin only where it found one. Wavenumbers are with the slab held still, so by the reduced mass the stretch of a bond to one of its atoms is too low, by up to about half where that atom is much the lighter. Reactants and products are each at their lowest found, and apart, from runs that aren't among those timed here. Atoms count as bonded within 1.22 times the sum of their covalent radii plus 0.1 Å, and hollows of different stacking aren't told apart.", "search": "The learned potential PET-MAD began 18 scans and 40 guesses with the bonds half made, and refined the lowest, which it also tried at 24 other places. Another learned potential climbed from 32 copies of the lowest tops. DFT tried 4 of the lowest paths, and a lower one may exist. Moves between sites and conformers are taken to be faster than the step. One calculator jumped between all these structures, which is the likely cause of any warning on its trajectory's energy.", "known_errors": ["Against 15 barriers of small molecules on Ru, Rh, Ir and NiAl, derived from measurements (three are those of functionals that match molecular beams, one of them RPBE), the mean absolute error was 0.41 eV (46% of the mean size) in rev-vdW-DF2, 0.50 (55%) in r²SCAN+rVV10, 0.35 (39%) in optB88-vdW and 0.16 (18%) in RPBE. On average rev-vdW-DF2 put the 7 from the gas 0.56 eV (77%) too low, the 5 splittings on the surface 0.29 eV (31%) too low and the 3 recombinations 0.28 eV (22%) too high. In rev-vdW-DF2, 29 differences between them of over 0.2 eV (0.87 on average) were 58% off, and 86% had the right sign. So rev-vdW-DF2 missed our pass mark (0.2 eV and 25%, with differences under 50% off and 85% right in sign). RPBE met it. Trends between faces are barely tested. No measured case had a halogen, a precursor or a large ligand, or was on Mo or a silicide.", "A random 162 steps were searched again on PET-MAD alone, about three times as hard and from another seed. In rev-vdW-DF2 its top was over 0.1 eV lower (about 14% of a typical barrier) in 24, and that much higher in 11. Only 10 of the lower ones were converged saddles that lead to the products, and those were at most 0.5 eV lower.", "As a test of the program alone, VASP made r²SCAN+rVV10 single points on the same structures for 1099 steps of smaller fragments without spin. Its barriers differed from our DFT code's by a mean 0.004 eV (0.6% of their mean size), and by at most 0.03."], "outcome": "The top is a saddle that was converged on DFT's forces, with a negative curvature along its mode. DFT relaxations from its two sides gave the structures before and after it. Those could stop at 0.05 eV/Å, so either may be a shelf and no true minimum.", "top_above_the_reactants_eV": {"rev-vdW-DF2": 0.89, "r²SCAN+rVV10": 0.91, "optB88-vdW": 0.89, "RPBE": 0.86, "range": "0.05 eV, 6% of their mean size (0.02 eV without RPBE)"}, "reaction_energy_eV": {"rev-vdW-DF2": -0.33, "r²SCAN+rVV10": -0.42, "optB88-vdW": -0.31, "RPBE": -0.48, "range": "0.17 eV, 44% of their mean size (0.11 eV without RPBE)", "signs": "agree"}, "rates": {"about": "By transition-state theory, at kT/h over the highest in free energy of the top and the two sides, with no tunnelling, diffusion or count of equivalent paths. Where two fragments meet, a constant is per site, and is to be multiplied by both coverages. The adsorbate's atoms vibrate harmonically on a rigid slab, with imaginary modes and those under 50 cm⁻¹ raised to that, which understates the entropy of what is loosely bound.", "°C": [200, 300, 400], "forward": {"rev-vdW-DF2_zero_point_change_to_the_top_eV": -0.09, "rev-vdW-DF2_prefactor_over_the_top_at_300_°C_per_s": "9.5e+12", "log10_rate_constant_per_s": {"rev-vdW-DF2": [4.3, 5.9, 7.0], "r²SCAN+rVV10": [4.1, 5.7, 6.9], "optB88-vdW": [4.3, 5.9, 7.0], "RPBE": [4.6, 6.2, 7.2], "range": [0.5, 0.5, 0.3], "range_without_RPBE": [0.2, 0.2, 0.1]}}, "backward": {"rev-vdW-DF2_zero_point_change_to_the_top_eV": -0.01, "rev-vdW-DF2_prefactor_over_the_top_at_300_°C_per_s": "7.3e+12", "log10_rate_constant_per_s": {"rev-vdW-DF2": [0.0, 2.3, 3.9], "r²SCAN+rVV10": [-1.2, 1.3, 3.0], "optB88-vdW": [0.2, 2.5, 4.0], "RPBE": [-1.3, 1.2, 3.0], "range": [1.5, 1.3, 1.0], "range_without_RPBE": [1.4, 1.2, 1.0]}}}, "in_rev-vdW-DF2": {"apart": {"CH2N*": "C to 2 Ru; N to 3 Ru", "CH2*": "C to 3 Ru; H to 1 Ru", "N*": "N to 3 Ru"}, "along_the_path": {"before": {"eV_against_the_top_on_the_structures_mesh": -0.89, "parting_C1–N4_Å": 1.43, "bonded": "C to 2 Ru; N to 3 Ru"}, "top": {"eV_against_the_top_on_the_structures_mesh": 0.0, "parting_C1–N4_Å": 2.09, "bonded": "C to 2 Ru; H to 1 Ru; N to 3 Ru"}, "after": {"eV_against_the_top_on_the_structures_mesh": -0.71, "parting_C1–N4_Å": 3.25, "bonded": "C to 2 Ru; N to 3 Ru"}}, "at_the_top": {"bonds_to_the_slab_Å": {"C1–Ru(s)": [1.99, 2.19], "H2–Ru(s)": [1.9], "N4–Ru(s)": [1.93, 1.97, 1.97]}, "own_bonds_Å": {"C1–H2": 1.17, "C1–H3": 1.1}, "bader_charge_e": -1.07, "bader_charges_e": {"C1": -0.33, "H2": 0.01, "H3": 0.1, "N4": -0.85}, "work_function_eV": {"clean": 4.87, "with_it": 4.76}, "d_band_centre_of_the_bonded_atoms_when_clean_eV": -1.45, "largest_move_of_a_slab_atom_Å": 0.11, "wavenumbers_cm-1": "374i 253 388 407 474 514 536 592 773 1445 2246 3001", "structure_Å": "C1 0.00 0.00 1.11; H2 -0.09 1.12 1.44; H3 -0.58 -0.52 1.88; N4 -1.65 -0.03 -0.17; Ru(s) 0.92 1.59 -0.09; Ru(s) 1.22 -1.02 -0.09; Ru(s) -1.35 1.42 -1.47; Ru(s) -1.04 -1.39 -1.46; Ru(s) -3.50 -0.23 -0.66"}}, "run_times": ["a search for a fragment's poses with the learned potential PET-MAD (84 atoms): 127 s on 16 vCPUs (Intel Xeon).", "a search for a step's saddles with the learned potential PET-MAD (84 atoms): 916 s on 16 vCPUs (AMD EPYC).", "rev-vdW-DF2 search for a saddle and its ends in our DFT code, with the learned potential PET-MAD choosing the steps, 2 runs (84 atoms): 790 to 1,823 s each on 16 vCPUs (AMD EPYC).", "rev-vdW-DF2 relaxation of a slab in our DFT code (80 atoms): 45 s on 16 vCPUs (AMD EPYC).", "rev-vdW-DF2 single point on a slab in our DFT code, with a search for lower electronic states, 3 runs (80 to 84 atoms): 29 to 888 s each on 16 vCPUs (AMD EPYC, Intel Xeon).", "r²SCAN+rVV10 single point on a slab in our DFT code, with a search for lower electronic states, 2 runs (80 to 84 atoms): 156 to 266 s each on 16 vCPUs (AMD EPYC).", "optB88-vdW single point on a slab in our DFT code, with a search for lower electronic states, 2 runs (80 to 84 atoms): 54 to 99 s each on 16 vCPUs (AMD EPYC, Intel Xeon).", "RPBE single point on a slab in our DFT code, with a search for lower electronic states, 2 runs (80 to 84 atoms): 37 to 177 s each on 16 vCPUs (AMD EPYC, Intel Xeon).", "searches for saddles and their ends with a learned potential, and not DFT (84 atoms): 27 s on one shared H100.", "rev-vdW-DF2 force constants of an adsorbate by finite differences in our DFT code (84 atoms): 452 s on 16 vCPUs (AMD EPYC)."]}